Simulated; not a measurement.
{"formula": "AuTe2F", "space_group": "Cm", "property": "surface energy and work function", "of": {"face": "(2 0 -1)", "terminations": ["Te, with Au at 0.48 Å beneath it as cut", "F, with Te at 0.95 Å beneath it as cut"]}, "method": {"name": "r²SCAN+rVV10 on a slab", "program": "dft", "known_error": "In our r²SCAN tests, work functions were 0.2 eV too low on average and up to 0.7 (37 faces of 16 crystals), and five elements' mean surface energies within 21% of measurement; compounds' are untested."}, "notes": ["The surface stress is rough: in our test on one face of a metal, it went from 0.8 to 1.9 N/m with the mesh and the thickness.", "Layers, chains or molecules can stay where the learned potential left them, with forces under the limit, so the outer atoms' moves are unsure.", "The cut breaks 4.0 Te–Te (2.97 Å) bonds per nm², for the two new faces together.", "The slab's two sides differ, so its energy and stress are their means, and any pair of numbers is in the order of the terminations.", "The slab is bare and stoichiometric. A learned potential (PET-OMat) chose its cut and starting positions, from which r²SCAN+rVV10 relaxed it, with its middle held. A reconstruction may have been missed, and no other thickness was tried.", "The values leave out spin–orbit coupling."], "caution": "Some of these results are doubtful; see the notes after them.", "structure": {"cell": {"a": 10.976, "b": 3.994, "c": 4.589, "beta": 103.56}, "sites": [["Au", "2a", 0, 0, 0], ["Te", "2a", 0.3876, 0, 0.6532], ["Te", "2a", 0.6019, 0, 0.3617], ["F", "2a", 0.2529, 0, 0.9083]], "relaxed_in": "r²SCAN+rVV10", "starting_structure": "a calculated one from the Open Quantum Materials Database", "slab": {"atoms": 16, "thickness_A": 15.6, "surface_cell": {"a": 3.99, "b": 6.58, "gamma": 72.3}}}, "values": {"mean_surface_energy_J_per_m2": 0.67, "work_function_eV": [3.76, 6.72], "mean_tensile_surface_stress_averaged_over_directions_N_per_m": 0.1, "outer_atoms_move_out_from_slab_middle_A": [{"Te": -0.07}, {"F": 0.03}]}, "ground_state": {"method": "r²SCAN+rVV10", "program": "dft", "energy_above_hull_meV_per_atom": 85, "magnetic_order": "none"}, "notes_on_the_results": {"notes": ["Another cut of this face, which the learned potential puts about as low or lower, wasn't calculated to the end or failed a check.", "The remaining notes are on the crystal's structure and ground state.", "The ground state's bands, in r²SCAN+rVV10, touch or overlap only slightly, and that functional can close a real gap."]}, "run_times": {"this_property": ["The learned potential PET-OMat, first guess at the structure, which DFT may not use (4 atoms): 9 s on 4 vCPUs (AMD EPYC).", "The learned potential PET-OMat, screening and relaxations of candidate slabs, 3 runs (at most 112 atoms): from 40 s (1 face) to 2.9 min (13 faces) on 16 vCPUs (AMD EPYC), summing to 4.7 min.", "r²SCAN+rVV10 relaxation in a fixed cell, 4 runs (cell with vacuum): from 40 s (12 atoms, 80 k-points, 6 steps) to 5.0 min (32 atoms, 30 k-points, 11 steps) on 16 vCPUs, summing to 8.1 min.", "r²SCAN+rVV10 single point, 8 runs: from 29 s (12 atoms, 168 k-points, cell with vacuum) to 2.0 min (32 atoms, 63 k-points, cell with vacuum) on 16 vCPUs (Intel Xeon), summing to 7.8 min.", "Together these used 5.5 vCPU-hours.", "These runs were for 4 cuts of its faces together."]}}